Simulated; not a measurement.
{"formula": "Li2MnAlS4", "space_group": "P2/m", "property": "relaxed structure and formation energy", "method": {"name": "r²SCAN", "program": "dft", "known_error": "On compounds other than oxides and halides in our tests, it missed measured formation enthalpies by 0.06 eV per atom and volumes by 1.6% on average. Its competing phases and elements may have used any of our builds. Put on one zero, their energies agreed within 0.13 meV per atom in nine of ten, but about one magnetic run in fifty ended in another state."}, "notes": ["A learned potential took the relaxation's first steps, and DFT finished it. No distortion of lower symmetry was looked for, except any that an order of spins or orbitals brings, so the crystal may be unstable against one.", "The hull is built from a list of measured and predicted phases of these elements, in the same method. Most of those were relaxed by a learned potential and then loosely by DFT, which in a few left the potential's cell as it was.", "In our tests the cohesive energies of 22 transition metals missed by 0.4 eV per atom on average, and a compound carries its elements' errors in proportion.", "A label such as Li1 counts that element's sites, in the structure's order.", "Our list of phases has no other structure of this formula, so none was compared.", "Its gap is called direct or indirect in the zone of the magnetic cell, which is twice as large as the crystal's primitive cell and folds its bands.", "r²SCAN can choose the wrong magnetic order, or give one to a crystal that really has none."], "caution": "Some of these results are doubtful; see the notes after them.", "values": {"formation_energy_eV_per_atom": -1.273, "energy_above_hull_meV_per_atom": 47, "cohesive_energy_eV_per_atom": 4.0, "band_gap_eV": 0.09, "gap_is_direct": false, "least_direct_gap_eV": 0.32, "density_g_per_cm3": 2.89, "volume_Å3_per_atom": 16.12, "magnetic_order": "antiferromagnetic", "kind_of_order_is_decided_in_this_method": false, "net_moment_μB_per_formula_unit": 0.0, "dimensions_of_bonding": 3, "is_polar": false, "nearest_neighbours_Å": {"Mn–S": 2.39, "Al–S": 2.4, "Li–S": 2.55}, "neighbours": {"Li1": "6 S (4 at 2.61 and 2 at 2.70 Å) [LiS₆ octahedron, angles 83 to 97°]", "Li2": "6 S (2 at 2.55 and 4 at 2.63 Å) [LiS₆ octahedron, angles 82 to 98°]", "Mn": "6 S (4 at 2.39 and 2 at 2.62 Å) [MnS₆ octahedron, angles 86 to 94°]", "Al": "6 S (4 at 2.40 and 2 at 2.46 Å) [AlS₆ octahedron]", "S1": "2 Mn at 2.39 Å, 1 Al at 2.46 Å and 3 Li (2 at 2.63 and 1 at 2.70 Å)", "S2": "2 Al at 2.40 Å, 3 Li (1 at 2.55 and 2 at 2.61 Å) and 1 Mn at 2.62 Å"}, "shortest_distances_of_other_pairs_Å": {"Li–Li": 3.46, "Mn–Mn": 3.46, "Al–Al": 3.46, "Mn–Al": 3.55, "Li–Mn": 3.61, "Li–Al": 3.61}, "lowest_mixture_of_other_formulas": [{"formula": "LiAlS2", "space_group": "Pna2_1", "share_of_atoms": 0.5, "formation_energy_eV_per_atom": -1.475, "structure_is_from": "the Materials Project"}, {"formula": "LiMnS2", "space_group": "Pnnm", "share_of_atoms": 0.5, "formation_energy_eV_per_atom": -1.166, "structure_is_from": "our own calculations"}], "energy_above_that_mixture_meV_per_atom": 47}, "structure": {"cell": {"a": 6.193, "b": 3.463, "c": 6.394, "beta": 109.91}, "sites": [["Li", "1a", 0, 0, 0], ["Li", "1e", 0.5, 0.5, 0], ["Mn", "1f", 0, 0.5, 0.5], ["Al", "1g", 0.5, 0, 0.5], ["S", "2m", 0.2383, 0, 0.716], ["S", "2n", 0.2737, 0.5, 0.266]], "relaxed_in": "r²SCAN", "before_relaxation": {"source": "a calculated one from the Alexandria database", "space_group": "P2/m", "cell": {"a": 6.071, "b": 3.526, "c": 6.357, "beta": 108.27}, "sites": [["Li", "1a", 0, 0, 0], ["Li", "1e", 0.5, 0.5, 0], ["Mn", "1f", 0, 0.5, 0.5], ["Al", "1g", 0.5, 0, 0.5], ["S", "2m", 0.2484, 0, 0.7271], ["S", "2n", 0.2602, 0.5, 0.2765]]}}, "notes_on_the_results": {"notes": ["Through its 6 S, Li1 shares edges with 6 Li, 4 Mn and 2 Al, and corners with 6 Al. Through its 6 S, Li2 shares edges with 6 Li, 2 Mn and 4 Al, and corners with 6 Mn. Through its 6 S, Mn shares edges with 6 Li, 2 Mn and 4 Al, and corners with 6 Li. Through its 6 S, Al shares edges with 6 Li, 4 Mn and 2 Al, and corners with 6 Li.", "The formation energy is relative to bcc Li, antiferromagnetic δ-Mn (lower in r²SCAN than its usual form), fcc Al and orthorhombic S₈.", "The magnetic order is undecided, since the lowest states are too close to rank with confidence.", "Against the structure on which the magnetic orders were first compared, the lowest one's relaxation strains the crystal by up to 2.6% and shifts atoms by up to 0.12 Å.", "Calculated moments can open a gap as narrow as this crystal's in one that is really a metal, as r²SCAN's do in TaSe₂, though a real gap may also be wider."]}, "run_times": {"relaxation_and_ground_state": ["The learned potential PET-OMat, first guess at the structure, which DFT may not use (8 atoms): 10 s on 4 vCPUs (Intel Xeon).", "r²SCAN single point (8 atoms, 80 k-points, spin-polarised): 10 s on 4 vCPUs (Intel Xeon).", "r²SCAN single point, 19 runs (spin-polarised): from 6 s (8 atoms, 336 k-points, light settings) to 45 s (32 atoms, 192 k-points) on 16 vCPUs (Intel Xeon), summing to 5.8 min.", "r²SCAN relaxation, 2 runs (spin-polarised): 10 s (8 atoms, 300 k-points, 6 steps) and 53 s (16 atoms, 384 k-points, 10 steps) on 16 vCPUs (Intel Xeon).", "r²SCAN single point with band energies, 3 runs (16 atoms, 384 k-points, spin-polarised): from 24 s (bands at 46 k-points) to 34 s (bands at 247 k-points) on 16 vCPUs (Intel Xeon), summing to 87 s.", "Together these used 2.2 vCPU-hours."]}}